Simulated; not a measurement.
{"formula": "Nb8O3(PO4)(P2O7)7", "space_group": "P1", "property": "magnetic ground state among collinear orders", "method": {"name": "r²SCAN", "program": "dft", "known_error": "On insulators without a U in our tests, it told rightly whether a magnet has a net moment or is an antiferromagnet in 124 of 135, missed measured ordered moments by 0.4 μB on average, and gave an order to 9 of 22 that really have none. Its competing phases and elements may have used any of our builds. Put on one zero, their energies agreed within 0.13 meV per atom in nine of ten, but about one magnetic run in fifty ended in another state."}, "notes": ["The moments are spins alone, and a site's is that within a sphere whose radius is about 0.4 of its atom's shortest bond. That holds only a third to three quarters of a 4d or 5d ion's spin.", "A label such as Nb8 counts that element's sites, in the structure's order."], "caution": "Some of these results are doubtful; see the notes after them.", "values": {"magnetic_order": "ferromagnetic", "kind_of_order_is_decided_in_this_method": true, "net_moment_μB_per_formula_unit": 3.0, "magnetisation_T": 0.033, "site_moments_μB": {"Nb8": 0.47, "Nb1": 0.48, "Nb2": 0.04, "Nb3": 0.44}, "list_of_orders": [{"order": "parallel spins", "energy_meV_per_magnetic_atom": 0}, {"order": "spins opposed in none of the Nb3–Nb8 pairs at 5.65 Å, none at 5.67 Å and all of the Nb1–Nb3 pairs at 5.83 Å", "energy_meV_per_magnetic_atom": 1.0}, {"order": "spins opposed in none of the Nb3–Nb8 pairs at 5.65 Å, all at 5.67 Å and all of the Nb1–Nb3 pairs at 5.83 Å", "energy_meV_per_magnetic_atom": 2.2}, {"order": "spins opposed in all of the Nb3–Nb8 pairs at 5.65 Å, all at 5.67 Å and none of the Nb1–Nb3 pairs at 5.83 Å", "energy_meV_per_magnetic_atom": 4.4}]}, "structure": {"cell": {"a": 11.319, "b": 11.4, "c": 11.521, "alpha": 61.25, "beta": 60.8, "gamma": 60.7}, "sites": [["Nb", "1a", 0, 0, 0], ["Nb", "1a", 0.0012, 0.0059, 0.4982], ["Nb", "1a", 0.0019, 0.4971, 0.4991], ["Nb", "1a", 0.0141, 0.5006, 0.002], ["Nb", "1a", 0.4806, 0.0195, 0.0043], ["Nb", "1a", 0.4927, 0.4851, 0.9999], ["Nb", "1a", 0.4963, 0.0015, 0.5002], ["Nb", "1a", 0.4977, 0.4996, 0.5035], ["P", "1a", 0.0683, 0.8157, 0.8059], ["P", "1a", 0.1912, 0.6936, 0.1906], ["P", "1a", 0.2078, 0.3766, 0.7129], ["P", "1a", 0.2161, 0.2069, 0.3772], ["P", "1a", 0.2991, 0.8035, 0.294], ["P", "1a", 0.3166, 0.0535, 0.8149], ["P", "1a", 0.3895, 0.704, 0.7127], ["P", "1a", 0.6071, 0.2972, 0.2896], ["P", "1a", 0.6825, 0.6905, 0.9395], ["P", "1a", 0.6829, 0.9431, 0.1858], ["P", "1a", 0.6981, 0.1972, 0.7114], ["P", "1a", 0.7886, 0.6201, 0.2916], ["P", "1a", 0.7921, 0.7953, 0.6141], ["P", "1a", 0.8105, 0.3068, 0.8109], ["P", "1a", 0.9298, 0.1909, 0.1902], ["O", "1a", 0.0123, 0.0766, 0.1217], ["O", "1a", 0.0762, 0.806, 0.1228], ["O", "1a", 0.0845, 0.8786, 0.6502], ["O", "1a", 0.1116, 0.3402, 0.4256], ["O", "1a", 0.1169, 0.1171, 0.4342], ["O", "1a", 0.1213, 0.4545, 0.8184], ["O", "1a", 0.1296, 0.4033, 0.6238], ["O", "1a", 0.1317, 0.6142, 0.3426], ["O", "1a", 0.1522, 0.4872, 0.0333], ["O", "1a", 0.1525, 0.8817, 0.383], ["O", "1a", 0.2017, 0.997, 0.8543], ["O", "1a", 0.2266, 0.7471, 0.8112], ["O", "1a", 0.2431, 0.2143, 0.8063], ["O", "1a", 0.2683, 0.781, 0.1868], ["O", "1a", 0.2974, 0.5984, 0.1021], ["O", "1a", 0.2999, 0.2321, 0.2293], ["O", "1a", 0.314, 0.1202, 0.4731], ["O", "1a", 0.3446, 0.1756, 0.0039], ["O", "1a", 0.3516, 0.4036, 0.6217], ["O", "1a", 0.3686, 0.6613, 0.3848], ["O", "1a", 0.3907, 0.8973, 0.2028], ["O", "1a", 0.3954, 0.9722, 0.9189], ["O", "1a", 0.4065, 0.6169, 0.637], ["O", "1a", 0.4207, 0.8422, 0.6069], ["O", "1a", 0.4254, 0.0501, 0.6691], ["O", "1a", 0.4574, 0.3737, 0.9732], ["O", "1a", 0.4752, 0.6354, 0.8089], ["O", "1a", 0.5217, 0.3704, 0.1924], ["O", "1a", 0.5627, 0.6341, 0.9973], ["O", "1a", 0.5762, 0.9484, 0.332], ["O", "1a", 0.5779, 0.1573, 0.3922], ["O", "1a", 0.5885, 0.3819, 0.3687], ["O", "1a", 0.6054, 0.0213, 0.0813], ["O", "1a", 0.61, 0.1001, 0.8038], ["O", "1a", 0.6259, 0.3397, 0.623], ["O", "1a", 0.644, 0.5955, 0.3865], ["O", "1a", 0.6437, 0.811, 0.9863], ["O", "1a", 0.6839, 0.8765, 0.5352], ["O", "1a", 0.702, 0.7672, 0.7701], ["O", "1a", 0.7065, 0.4016, 0.9008], ["O", "1a", 0.7337, 0.218, 0.8162], ["O", "1a", 0.7542, 0.7821, 0.1958], ["O", "1a", 0.7698, 0.2564, 0.1899], ["O", "1a", 0.7986, 0.9998, 0.144], ["O", "1a", 0.8228, 0.5746, 0.951], ["O", "1a", 0.8432, 0.1222, 0.6178], ["O", "1a", 0.8659, 0.3884, 0.6588], ["O", "1a", 0.8678, 0.5411, 0.1878], ["O", "1a", 0.8707, 0.5948, 0.3768], ["O", "1a", 0.8796, 0.8863, 0.5718], ["O", "1a", 0.8903, 0.6568, 0.5815], ["O", "1a", 0.9184, 0.131, 0.3446], ["O", "1a", 0.9276, 0.1952, 0.8761], ["O", "1a", 0.9848, 0.9274, 0.8779], ["O", "1a", 0.9956, 0.306, 0.1094], ["O", "1a", 0.9971, 0.7058, 0.8777]], "relaxed_in": "r²SCAN", "starting_structure": "a calculated one from the Materials Project"}, "ground_state": {"method": "r²SCAN", "program": "dft", "energy_above_hull_meV_per_atom": 26}, "notes_on_the_results": {"notes": ["By their coarse meshes of k-points, the list's energies can be several meV off.", "The crystal's relaxation began in space group R3 with 79 atoms in the primitive cell, and didn't keep that symmetry.", "This is the lowest state found from 21 collinear starts. The list's distances and energies, per magnetic atom, are from rougher runs with fewer k-points, on one structure close to the final one. With the two compared states relaxed and with the full k-points, the best other state lies 1.0 meV per magnetic atom higher. The list leaves out further states, from +4.9 up. The atoms that count as magnetic here are 3/8 of the Nb.", "The starting structure's symmetry leaves electrons in a partly filled degenerate level, so strains that split it were tried too, and led to this state.", "Without a U, the gap in r²SCAN of a compound with moments on an open d shell can be several times too narrow."]}}